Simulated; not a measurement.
{"formula": "Bi2MnTe4", "space_group": "R-3m", "property": "the optical frequencies, with the atoms that move in each", "method": {"name": "lattice dynamics at Γ, starting from the crystal as relaxed in AM05", "program": "VASP 6.6.1", "run_in": "AM05", "as_run": ["VASP calculated the vibrations at Γ from displacements in AM05, for the relaxed crystal, in its magnetic order and averaged over that order's domains."], "in_general": "The harmonic frequencies at the zone centre of the primitive cell are calculated in the ground state's own method and magnetic order, for a metal or an insulator. They leave out the longitudinal shift, anharmonicity and the rest of the zone, so they can't show that a crystal is stable. Against 15 or more crystals' measurements, r²SCAN's and HSE06's highest frequency was typically 2 or 3% off, more if soft. Our DFT code gives the force constants, or VASP the forces on displaced atoms, from which our own scripts take them. The scripts impose the crystal's symmetry and the acoustic sum rule, and find the modes."}, "notes": ["VASP calculated the vibrations at Γ from displacements in AM05, for the relaxed crystal, in its magnetic order and averaged over that order's domains."], "structure": {"cell": {"a": 4.281, "c": 41.331}, "sites": [["Bi", "6c", 0, 0, 0.4207], ["Mn", "3a", 0, 0, 0], ["Te", "6c", 0, 0, 0.1296], ["Te", "6c", 0, 0, 0.2977]], "relaxed_in": "AM05", "starting_structure": "a measured one from the Crystallography Open Database"}, "values": {"lowest_optical_vibration_at_Γ_in_cm⁻¹": 28, "highest_vibration_at_Γ_without_the_longitudinal_shift_in_cm⁻¹": 149}, "notes_on_the_results": {"notes": ["Optical vibrations at Γ in cm⁻¹, each with the element that has the largest share of its kinetic energy: 28 (×2, 64% Bi), 39 (52% Bi), 56 (×2, 56% Te), 74 (×2, 84% Te), 82 (79% Te), 95 (×2, 62% Te), 105 (×2, 80% Te), 112 (100% Te), 127 (×2, 67% Mn), 131 (61% Mn), 146 (52% Te), 149 (39% Te). In a polar crystal these are the transverse frequencies.", "Each element's frequency in cm⁻¹, if one of its atoms moved in every primitive cell, all in step, with the other atoms held, as a root mean square over sites and directions: Bi 77, Mn 118 and Te 89. The root mean square of all the frequencies at Γ, with the three acoustic ones as zero, is 91 cm⁻¹."]}, "run_times": {"this_calculation": ["VASP, AM05 forces in one displaced cell for Γ phonons, 14 runs (14 atoms, 100 k-points, spin-polarised): 7.2 to 22 min each on 16 vCPUs, summing to 3.1 h."]}}